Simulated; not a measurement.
{"formula": "Hf2Pt2AlSb", "space_group": "I-42d", "property": "refractive index and optical absorption", "method": {"name": "r²SCAN by independent particles, moved to HSE06's gap, without excitons, local fields, phonons or spin–orbit coupling", "program": "dft", "known_error": "In our tests on 54 crystals with direct gaps over 1.2 eV, it missed the refractive index measured below the gap by 3% on average, while Abbe numbers were about a quarter too high, and absorption near the edge was often only half the measured."}, "notes": ["If p, d or f levels of Pt and Sb form a band edge, spin–orbit coupling mixes them, which can brighten a weak or forbidden transition, though not one that parity forbids, and can shrink the spread between polarisations.", "The onsets share the error of HSE06's gap. In our tests on nine compounds of Pd, Pt or Ir without moments, none an oxide, fluoride or chloride, HSE06 missed the measured gap by 0.3 eV on average, either way.", "The remaining notes are on the crystal's structure and ground state.", "In an intermetallic compound, boride, carbide or silicide of a transition metal, the gap in r²SCAN can be too wide as well as too narrow.", "With spin–orbit coupling a gap in r²SCAN is usually too narrow, so it needn't be nearer the real one than the gap without."], "caution": "Some of these results are doubtful; see the notes after them.", "structure": {"cell": {"a": 6.266, "c": 12.53}, "sites": [["Hf", "8c", 0, 0, 0.2455], ["Pt", "8d", 0.2393, 0.25, 0.125], ["Al", "4a", 0, 0, 0], ["Sb", "4b", 0, 0, 0.5]], "relaxed_in": "r²SCAN", "starting_structure": "a calculated one from the Open Quantum Materials Database"}, "values": {"refractive_index_at_long_wavelengths": 3.83, "electronic_permittivity": 14.7, "refractive_index_at_589_nm": 4.94, "refractive_index_at_589_nm_by_polarisation": {"across c": 4.93, "along c": 4.95}, "birefringence_at_long_wavelengths": 0.022, "birefringence_at_589_nm": 0.011, "abbe_number": null, "onset_of_direct_absorption_at_1_per_μm_eV": 1.68, "onset_above_band_gap_eV": 0.34, "onset_of_direct_absorption_at_10_per_μm_eV": 2.18, "direct_absorption_at_589_nm_per_μm": 7.0, "efficiency_of_an_ideal_solar_cell_0.5_μm_thick_by_direct_absorption_percent": 22.0}, "ground_state": {"method": "r²SCAN", "program": "dft", "energy_above_hull_meV_per_atom": 0, "magnetic_order": "none"}, "notes_on_the_results": {"notes": ["Every transition is moved up by 0.20 eV, which makes the least direct gap 1.35 eV, as in HSE06. That is also its band gap.", "The transition across r²SCAN's least direct gap, at Γ, is forbidden or nearly so: its Kane energy 2|p|²/m is under 0.01 eV. The first transition at that point whose mean Kane energy is 1 eV or more lies 1.05 eV higher.", "Direct absorption that is under 1 per μm, but can still matter in a thick piece, begins at the least direct gap of 1.35 eV.", "Some polarisation reaches 1 per μm at 1.66 eV, and at 1.74 eV all of them do, a spread of 0.09 eV. By axis, it is first reached at 1.74 eV across c and 1.66 eV along c.", "Up to 8 eV, the mean ε₂, smoothed by 0.1 eV, has peaks of 25 at 3.2 eV and 11 at 6.2 eV.", "Light of 589 nm lies above the direct gap, so the index there is the real part of a complex one, which we haven't tested and which can change fast with the wavelength. The mean index rises by 0.6670 from 656 to 486 nm, for an Abbe number of 5.9, which doesn't count, since the crystal absorbs at or near those wavelengths.", "Sunlight (AM1.5G) offers 34.8 mA/cm² above the band gap of 1.35 eV, of which a film 500 nm thick on a mirror, with no reflection at its front, absorbs 23.0. With only the radiative loss of a perfect absorber with that gap, a film's efficiency would be 22.0%.", "Spin–orbit coupling, which is left out, narrows the least direct gap by 0.11 eV, and may move the onsets by as much."]}, "run_times": {"this_property": ["HSE06 single point with band energies (12 atoms, 75 k-points, bands at 5 k-points): 1.9 min on 16 vCPUs (AMD EPYC).", "r²SCAN single point with independent-particle optics, 2 runs (12 atoms, 75 k-points): 24 s (1 k-point for the optics, 58 empty bands) and 6.5 min (88 empty bands, k·p interpolation between the k-points) on 4 vCPUs (AMD EPYC).", "Together these used 58 vCPU-minutes."]}}